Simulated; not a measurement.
{"series": "the reactions of one O vacancy (at O132, a vacancy of O) in a stack of amorphous HfO₂ on monolayer WSe₂, by the reagent", "what_changes": "the reagent", "about": "These values are gathered from the members' own records, and the series may have further members that aren't given here. A pair of members is compared in the methods that have both. The methods disagree on it if two put it in opposite orders, each by more than any stated margin, and it's otherwise too close to tell if one is within that margin. Signs are counted likewise. A percentage is null where the mean size is within the margin. Agreement between methods doesn't show that they're right.", "quantities": [{"quantity": "the barrier from the start, in eV", "methods_and_checks": [{"for": ["H that leaves", "a proton that strips its H"], "about": "Plane-wave PAW DFT, with waves that fade out about a cutoff of 510 eV and end at 561, the one k-point (¼, ¼, ¼) and 0.01 eV of Gaussian smearing. A learned potential proposed each route, and r²SCAN and HSE06 each relaxed its ends and its elastic band, unless a member's note says otherwise. The other hybrids are single points on HSE06's path, and the other functionals on r²SCAN's. Each member has its own lowest route, so the partner atoms can differ, as well as what the series changes. A route has a start and an end. Each is this route's own local minimum, with the reactants or the products side by side, and their lowest form can lie well under it. In this stack r²SCAN has rVV10 and HSE06 has D3(BJ), and the others have no dispersion. Against 10 measured activation energies of H₂'s reaction with dangling bonds and of the H's loss, with zero-point terms, HSE06 was 0.35 eV off on average (16% of their size). That missed our marks, but beat predicting no change between like cases. The others' mean misses were: HISS 0.36 eV (17%), r²SCAN 0.39 eV (18%). At the Si and Ge of a channel, its barriers counted from H₂ in the gas were on average 0.33 eV too low (21%), and its energies to free an H atom 0.48 eV too high (18%). Some of the measured barriers count from H₂ dissolved in the oxide, which could move that first error by 0.1 eV (6%) either way. Those are all in Si, SiGe, SiC or SiO₂, and no other material's, passivant's or step's energy was checked."}, {"for": ["H₂"], "about": "Plane-wave PAW DFT, with waves that fade out about a cutoff of 510 eV and end at 561, the one k-point (¼, ¼, ¼) and 0.01 eV of Gaussian smearing. A learned potential proposed each route, and r²SCAN and HSE06 each relaxed its ends and its elastic band, unless a member's note says otherwise. The other hybrids are single points on HSE06's path, and the other functionals on r²SCAN's. Each member has its own lowest route, so the partner atoms can differ, as well as what the series changes. A route has a start and an end. Each is this route's own local minimum, with the reactants or the products side by side, and their lowest form can lie well under it. A site alone was relaxed once from the clean stack's structure, with no search for lower forms. In this stack r²SCAN has rVV10 and HSE06 has D3(BJ), and the others have no dispersion. Against 10 measured activation energies of H₂'s reaction with dangling bonds and of the H's loss, with zero-point terms, HSE06 was 0.35 eV off on average (16% of their size). That missed our marks, but beat predicting no change between like cases. The others' mean misses were: HISS 0.36 eV (17%), r²SCAN 0.39 eV (18%). At the Si and Ge of a channel, its barriers counted from H₂ in the gas were on average 0.33 eV too low (21%), and its energies to free an H atom 0.48 eV too high (18%). Some of the measured barriers count from H₂ dissolved in the oxide, which could move that first error by 0.1 eV (6%) either way. Those are all in Si, SiGe, SiC or SiO₂, and no other material's, passivant's or step's energy was checked."}], "members": [{"member": "H that leaves", "note": "The step is H in the O vacancy → the vacancy + H on a nearby anion, in a cell of charge +1.", "HSE06": 2.72, "HISS": 2.9, "r²SCAN": 2.7}, {"member": "H₂", "note": "The step is the O vacancy + H₂ → 2 H on its cations. In HSE06 and r²SCAN the start reacted as it relaxed, so it was relaxed again with Hf94–H211, Hf73–H212 and Hf87–H211 held apart, at about a learned potential's distance. It is no minimum, and energies that count from it depend on that distance. In HSE06 and r²SCAN the start's H₂ is stretched, so it is bound to the site and not free. In HSE06 and r²SCAN the program warned that the band's barrier is doubtful. In HSE06 and r²SCAN no point of the path is higher than its start, which stands for the top. The two paths differ in whether Hf65–O178 changes, so some of the functionals' spread may come from that.", "HSE06": 0.0, "HISS": 0.0, "r²SCAN": 0.0, "RPBE": 0.0}, {"member": "a proton that strips its H", "note": "The step is H in the O vacancy + H on a nearby anion → the vacancy + H₂, in a cell of charge +2. In HSE06 the program warned that an end may lie above its minimum, which would make the barrier from it too low. In r²SCAN another route's start, with the reactants placed otherwise, lies 0.09 eV under this one's, so the barrier from there is that much higher.", "HSE06": 1.0, "HISS": 1.15, "r²SCAN": 0.92}], "agreement": {"margin": 0.05, "all methods": {"on_each_member's_sign": {"agree": 2, "disagree": 0, "too_close_to_tell": 1}, "on_each_pair's_order": {"agree": 3, "disagree": 0}}, "HISS against HSE06": {"on_each_member's_sign": {"agree": 2, "disagree": 0, "too_close_to_tell": 1}, "on_each_pair's_order": {"agree": 3, "disagree": 0}, "mean_difference": 0.11, "mean_absolute_difference_as_percent_of_the_mean_size": 8.9, "mean_absolute_difference_in_changes_between_members_as_percent_of_their_mean_size": 6.6}, "r²SCAN against HSE06": {"on_each_member's_sign": {"agree": 2, "disagree": 0, "too_close_to_tell": 1}, "on_each_pair's_order": {"agree": 3, "disagree": 0}, "mean_difference": -0.0333, "mean_absolute_difference_as_percent_of_the_mean_size": 2.7, "mean_absolute_difference_in_changes_between_members_as_percent_of_their_mean_size": 2.9}}}, {"quantity": "the reverse barrier, in eV", "methods_and_checks": [{"for": ["H that leaves", "a proton that strips its H"], "about": "Plane-wave PAW DFT, with waves that fade out about a cutoff of 510 eV and end at 561, the one k-point (¼, ¼, ¼) and 0.01 eV of Gaussian smearing. A learned potential proposed each route, and r²SCAN and HSE06 each relaxed its ends and its elastic band, unless a member's note says otherwise. The other hybrids are single points on HSE06's path, and the other functionals on r²SCAN's. Each member has its own lowest route, so the partner atoms can differ, as well as what the series changes. A route has a start and an end. Each is this route's own local minimum, with the reactants or the products side by side, and their lowest form can lie well under it. In this stack r²SCAN has rVV10 and HSE06 has D3(BJ), and the others have no dispersion. Against 10 measured activation energies of H₂'s reaction with dangling bonds and of the H's loss, with zero-point terms, HSE06 was 0.35 eV off on average (16% of their size). That missed our marks, but beat predicting no change between like cases. The others' mean misses were: HISS 0.36 eV (17%), r²SCAN 0.39 eV (18%). At the Si and Ge of a channel, its barriers counted from H₂ in the gas were on average 0.33 eV too low (21%), and its energies to free an H atom 0.48 eV too high (18%). Some of the measured barriers count from H₂ dissolved in the oxide, which could move that first error by 0.1 eV (6%) either way. Those are all in Si, SiGe, SiC or SiO₂, and no other material's, passivant's or step's energy was checked."}, {"for": ["H₂"], "about": "Plane-wave PAW DFT, with waves that fade out about a cutoff of 510 eV and end at 561, the one k-point (¼, ¼, ¼) and 0.01 eV of Gaussian smearing. A learned potential proposed each route, and r²SCAN and HSE06 each relaxed its ends and its elastic band, unless a member's note says otherwise. The other hybrids are single points on HSE06's path, and the other functionals on r²SCAN's. Each member has its own lowest route, so the partner atoms can differ, as well as what the series changes. A route has a start and an end. Each is this route's own local minimum, with the reactants or the products side by side, and their lowest form can lie well under it. A site alone was relaxed once from the clean stack's structure, with no search for lower forms. In this stack r²SCAN has rVV10 and HSE06 has D3(BJ), and the others have no dispersion. Against 10 measured activation energies of H₂'s reaction with dangling bonds and of the H's loss, with zero-point terms, HSE06 was 0.35 eV off on average (16% of their size). That missed our marks, but beat predicting no change between like cases. The others' mean misses were: HISS 0.36 eV (17%), r²SCAN 0.39 eV (18%). At the Si and Ge of a channel, its barriers counted from H₂ in the gas were on average 0.33 eV too low (21%), and its energies to free an H atom 0.48 eV too high (18%). Some of the measured barriers count from H₂ dissolved in the oxide, which could move that first error by 0.1 eV (6%) either way. Those are all in Si, SiGe, SiC or SiO₂, and no other material's, passivant's or step's energy was checked."}], "members": [{"member": "H that leaves", "note": "The step is H in the O vacancy → the vacancy + H on a nearby anion, in a cell of charge +1.", "HSE06": 0.48, "HISS": 0.59, "r²SCAN": 0.41}, {"member": "H₂", "note": "The step is the O vacancy + H₂ → 2 H on its cations. In HSE06 and r²SCAN the start reacted as it relaxed, so it was relaxed again with Hf94–H211, Hf73–H212 and Hf87–H211 held apart, at about a learned potential's distance. It is no minimum, and energies that count from it depend on that distance. In HSE06 and r²SCAN the start's H₂ is stretched, so it is bound to the site and not free. In HSE06 and r²SCAN the program warned that the band's barrier is doubtful. In HSE06 and r²SCAN no point of the path is higher than its start, which stands for the top. The two paths differ in whether Hf65–O178 changes, so some of the functionals' spread may come from that.", "HSE06": 1.81, "HISS": 2.0, "r²SCAN": 1.71, "RPBE": 1.49}, {"member": "a proton that strips its H", "note": "The step is H in the O vacancy + H on a nearby anion → the vacancy + H₂, in a cell of charge +2. In HSE06 the program warned that an end may lie above its minimum, which would make the barrier from it too low. In r²SCAN another route's start, with the reactants placed otherwise, lies 0.09 eV under this one's, so the barrier from there is that much higher.", "HSE06": 0.26, "HISS": 0.31, "r²SCAN": 0.24}], "agreement": {"margin": 0.05, "all methods": {"on_each_member's_sign": {"agree": 3, "disagree": 0}, "on_each_pair's_order": {"agree": 3, "disagree": 0}}, "HISS against HSE06": {"on_each_member's_sign": {"agree": 3, "disagree": 0}, "on_each_pair's_order": {"agree": 3, "disagree": 0}, "mean_difference": 0.117, "mean_absolute_difference_as_percent_of_the_mean_size": 13.7, "mean_absolute_difference_in_changes_between_members_as_percent_of_their_mean_size": 9.0}, "r²SCAN against HSE06": {"on_each_member's_sign": {"agree": 3, "disagree": 0}, "on_each_pair's_order": {"agree": 3, "disagree": 0}, "mean_difference": -0.0633, "mean_absolute_difference_as_percent_of_the_mean_size": 7.5, "mean_absolute_difference_in_changes_between_members_as_percent_of_their_mean_size": 5.2}}}, {"quantity": "the reaction energy, in eV", "methods_and_checks": [{"for": ["H that leaves", "a proton that strips its H"], "about": "Plane-wave PAW DFT, with waves that fade out about a cutoff of 510 eV and end at 561, the one k-point (¼, ¼, ¼) and 0.01 eV of Gaussian smearing. A learned potential proposed each route, and r²SCAN and HSE06 each relaxed its ends and its elastic band, unless a member's note says otherwise. The other hybrids are single points on HSE06's path, and the other functionals on r²SCAN's. Each member has its own lowest route, so the partner atoms can differ, as well as what the series changes. A route has a start and an end. Each is this route's own local minimum, with the reactants or the products side by side, and their lowest form can lie well under it. In this stack r²SCAN has rVV10 and HSE06 has D3(BJ), and the others have no dispersion. Against 10 measured activation energies of H₂'s reaction with dangling bonds and of the H's loss, with zero-point terms, HSE06 was 0.35 eV off on average (16% of their size). That missed our marks, but beat predicting no change between like cases. The others' mean misses were: HISS 0.36 eV (17%), r²SCAN 0.39 eV (18%). At the Si and Ge of a channel, its barriers counted from H₂ in the gas were on average 0.33 eV too low (21%), and its energies to free an H atom 0.48 eV too high (18%). Some of the measured barriers count from H₂ dissolved in the oxide, which could move that first error by 0.1 eV (6%) either way. Those are all in Si, SiGe, SiC or SiO₂, and no other material's, passivant's or step's energy was checked."}, {"for": ["H₂"], "about": "Plane-wave PAW DFT, with waves that fade out about a cutoff of 510 eV and end at 561, the one k-point (¼, ¼, ¼) and 0.01 eV of Gaussian smearing. A learned potential proposed each route, and r²SCAN and HSE06 each relaxed its ends and its elastic band, unless a member's note says otherwise. The other hybrids are single points on HSE06's path, and the other functionals on r²SCAN's. Each member has its own lowest route, so the partner atoms can differ, as well as what the series changes. A route has a start and an end. Each is this route's own local minimum, with the reactants or the products side by side, and their lowest form can lie well under it. A site alone was relaxed once from the clean stack's structure, with no search for lower forms. In this stack r²SCAN has rVV10 and HSE06 has D3(BJ), and the others have no dispersion. Against 10 measured activation energies of H₂'s reaction with dangling bonds and of the H's loss, with zero-point terms, HSE06 was 0.35 eV off on average (16% of their size). That missed our marks, but beat predicting no change between like cases. The others' mean misses were: HISS 0.36 eV (17%), r²SCAN 0.39 eV (18%). At the Si and Ge of a channel, its barriers counted from H₂ in the gas were on average 0.33 eV too low (21%), and its energies to free an H atom 0.48 eV too high (18%). Some of the measured barriers count from H₂ dissolved in the oxide, which could move that first error by 0.1 eV (6%) either way. Those are all in Si, SiGe, SiC or SiO₂, and no other material's, passivant's or step's energy was checked."}], "members": [{"member": "H that leaves", "note": "The step is H in the O vacancy → the vacancy + H on a nearby anion, in a cell of charge +1.", "HSE06": 2.24, "HISS": 2.32, "r²SCAN": 2.29}, {"member": "H₂", "note": "The step is the O vacancy + H₂ → 2 H on its cations. In HSE06 and r²SCAN the start reacted as it relaxed, so it was relaxed again with Hf94–H211, Hf73–H212 and Hf87–H211 held apart, at about a learned potential's distance. It is no minimum, and energies that count from it depend on that distance. In HSE06 and r²SCAN the start's H₂ is stretched, so it is bound to the site and not free. In HSE06 and r²SCAN the program warned that the band's barrier is doubtful. In HSE06 and r²SCAN no point of the path is higher than its start, which stands for the top. The two paths differ in whether Hf65–O178 changes, so some of the functionals' spread may come from that.", "HSE06": -1.81, "HISS": -2.0, "r²SCAN": -1.71, "RPBE": -1.49}, {"member": "a proton that strips its H", "note": "The step is H in the O vacancy + H on a nearby anion → the vacancy + H₂, in a cell of charge +2. In HSE06 the program warned that an end may lie above its minimum, which would make the barrier from it too low. In r²SCAN another route's start, with the reactants placed otherwise, lies 0.09 eV under this one's, so the barrier from there is that much higher.", "HSE06": 0.74, "HISS": 0.83, "r²SCAN": 0.68}], "agreement": {"margin": 0.05, "all methods": {"on_each_member's_sign": {"agree": 3, "disagree": 0}, "on_each_pair's_order": {"agree": 3, "disagree": 0}}, "HISS against HSE06": {"on_each_member's_sign": {"agree": 3, "disagree": 0}, "on_each_pair's_order": {"agree": 3, "disagree": 0}, "mean_difference": -0.00667, "mean_absolute_difference_as_percent_of_the_mean_size": 7.5, "mean_absolute_difference_in_changes_between_members_as_percent_of_their_mean_size": 6.9}, "r²SCAN against HSE06": {"on_each_member's_sign": {"agree": 3, "disagree": 0}, "on_each_pair's_order": {"agree": 3, "disagree": 0}, "mean_difference": 0.03, "mean_absolute_difference_as_percent_of_the_mean_size": 4.4, "mean_absolute_difference_in_changes_between_members_as_percent_of_their_mean_size": 4.0}}}]}